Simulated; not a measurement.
{"material": "amorphous SiO₂/largely crystalline HfO₂ with an oxide layer of 75% Ba and 25% Lu", "family": "dipole layers between amorphous silica and largely crystalline hafnia", "design": {"dopant": "Ba", "codopant": "Lu", "share": 25}, "added_cations_1e14_per_cm2": {"Ba": 5.44, "Lu": 1.81}, "method": "Learned potentials made this structure. NEP89 quenched the two films, and PET-MAD relaxed them, and then, with every mass set to 25 u, melted the middle of the stack at 5000 K, held it at 3200 K for 4.5 ps, cooled it to 1400 K in 9 ps and then to 100 K, and relaxed it. r²SCAN at 500 eV (PAW, Γ point, dipole correction) then relaxed it for up to 12 steps, towards 0.12 eV/Å. Atoms tagged 0 stayed where the potentials put them, and those tagged 2 moved as one body. The undoped stacks' and crystalline oxides' values were calculated beforehand in the DFT code, with the same PAW files. A threshold shift is the vacuum step of a blank, which is the same stack with a layer of HfO₂, less this stack's.", "check_against_measurements": "This method missed its check: for six elements, differences between mean shifts were 0.32 V off, where 0.25 was allowed and predicting no change gives 0.44. That supports a large change's direction, and not its size. The other quantities are unchecked. No measured shift was compared for Ba. No measured shift was compared for Lu.", "limits": "There is no silicon channel, gate metal or fixed charge, and the layer was put at the interface by hand. The potentials have no explicit long-range electrostatics. PET-MAD's energies favour large dipoles more than r²SCAN's do, so it probably exaggerates differences between layers. The slab's free faces can set its gap. The melt's height is fixed by an assumed volume for each oxide, which the added thickness mostly repeats.", "note": "This is one small glass. Its step scatters from glass to glass by 0.6 to 1.2 V, depending on the layer, so only the mean of many is a prediction. A state's shares are as the DFT code divides it among the atoms, and another division would give other shares.", "zero_of_the_shifts": "The blank only adds HfO₂ to HfO₂, which should shift nothing, yet its vacuum step lies 0.26 ± 0.05 V from that of the stack with no layer, for an unknown cause. So the zero of these shifts is unsure by about that much, and those from the blank were mostly more negative than the measured ones.", "threshold_shift_of_all_cells_V": {"mean": -1.091, "standard_error": 0.083, "cells": 128, "mean_from_the_stack_with_no_layer": -0.827}, "r2SCAN": {"vacuum_step_hafnia_less_silica_eV": -0.288, "slab_gap_eV": 4.083, "highest_filled_state_shares": {"Si": 0.03, "O": 0.93, "Hf": 0.02, "Ba": 0.01, "Lu": 0.0}, "lowest_empty_state_shares": {"Si": 0.14, "O": 0.67, "Hf": 0.01, "Ba": 0.17, "Lu": 0.01}, "threshold_shift_V": -1.256, "largest_force_left_eV_per_angstrom": 0.102, "dopants": {"Ba": {"effective_coordination_number": 5.04, "oxygen_bond_angstrom": 2.668, "share_of_its_oxygens_on_Si": 0.62, "share_of_its_oxygens_on_Hf": 0.5}, "Lu": {"effective_coordination_number": 4.72, "oxygen_bond_angstrom": 2.172, "share_of_its_oxygens_on_Si": 0.27, "share_of_its_oxygens_on_Hf": 0.73}}, "Si_O_Si_bridges": 42, "oxygens_on_one_Si": 12, "O_O_bonds": 0}, "structure_from_the_learned_potentials": {"cell_angstrom": [10.5, 10.5, 29.0], "elements": "Si O Si Si Si O O O O Si O O Si O O O O O Si O O Si O O Si Si O Si O Si O O O O Si O O Si O Si O O O Si Si O Si Si Si O Si O O O Si O O O O O O O O Si O O O O O Si O O Hf O Hf O O O O O O Hf O O O Hf Hf O Hf O O Hf Hf Hf O O Hf O Hf O O Hf Hf Hf O Hf O O O Hf O O Hf Hf Hf O O O O O O Hf O O Hf O O O O O O O O O O Hf O O Hf Hf O O O O O Ba Ba Ba O O Ba O Lu O Ba O Lu Ba O O O", "tags": "00001001110001000001110011011001110110111000011011000011100110111100100022121212221221212222211121112112212222112212212112211122222111111211111111111111111111111", "positions_angstrom": [[8.664, 9.329, 6.021], [10.185, 8.838, 5.96], [7.684, 6.596, 5.874], [7.259, 2.282, 8.3], [7.663, 8.658, 13.338], [2.057, 10.131, 5.942], [5.978, 1.662, 7.506], [10.359, 5.57, 12.161], [6.318, 8.898, 12.365], [2.829, 2.385, 8.854], [9.453, 3.037, 5.027], [3.985, 9.291, 7.417], [4.941, 5.082, 6.047], [10.15, 9.524, 9.957], [10.035, 4.465, 7.276], [1.264, 8.725, 8.006], [8.048, 9.364, 7.541], [1.68, 3.224, 8.073], [7.469, 8.053, 8.34], [3.867, 9.657, 12.517], [3.571, 7.286, 9.226], [2.22, 9.652, 12.292], [6.226, 5.941, 5.531], [8.746, 0.332, 5.41], [5.279, 4.344, 8.921], [3.82, 6.321, 10.528], [8.416, 2.32, 7.184], [8.802, 9.207, 10.865], [4.219, 3.146, 9.059], [5.539, 1.998, 5.96], [4.389, 0.881, 5.69], [7.892, 8.216, 9.884], [0.522, 7.103, 10.023], [7.684, 1.716, 9.692], [3.386, 0.126, 6.731], [2.285, 1.96, 10.295], [0.392, 4.636, 9.736], [2.026, 5.938, 5.894], [8.857, 8.279, 12.224], [4.9, 8.77, 11.647], [6.784, 3.84, 8.718], [6.88, 1.986, 5.037], [7.811, 8.13, 5.273], [4.512, 8.522, 8.718], [0.859, 4.606, 8.19], [1.741, 0.701, 12.4], [2.515, 2.14, 11.959], [1.22, 8.806, 6.384], [0.795, 5.742, 10.909], [2.446, 5.653, 11.009], [9.922, 4.499, 5.647], [8.8, 5.603, 5.252], [1.813, 5.718, 7.495], [5.887, 7.891, 8.2], [7.971, 2.892, 15.584], [1.422, 3.186, 12.437], [7.683, 10.085, 14.112], [4.932, 5.23, 7.651], [3.539, 5.602, 5.429], [2.033, 9.104, 10.737], [4.027, 2.186, 12.398], [0.9, 5.006, 5.131], [4.888, 9.337, 10.104], [0.945, 8.59, 9.614], [8.414, 0.116, 11.439], [7.627, 7.308, 14.188], [4.967, 3.49, 5.736], [1.839, 7.519, 5.641], [1.549, 8.937, 13.536], [8.409, 1.913, 5.613], [7.998, 6.759, 7.488], [3.024, 1.074, 7.975], [6.236, 5.212, 22.447], [7.348, 3.462, 22.157], [1.904, 8.819, 18.5], [10.069, 10.46, 21.959], [5.91, 7.044, 18.248], [7.679, 1.713, 23.971], [2.336, 8.669, 16.546], [4.87, 1.71, 23.923], [10.068, 3.455, 21.955], [3.572, 10.459, 23.546], [7.017, 9.089, 16.545], [2.1, 10.459, 22.154], [7.35, 10.464, 22.157], [8.375, 10.478, 15.985], [0.985, 1.709, 22.436], [5.935, 5.211, 20.32], [0.986, 8.709, 22.439], [2.428, 8.71, 23.968], [2.427, 1.712, 23.962], [8.824, 3.459, 23.544], [0.986, 5.208, 22.437], [9.976, 3.466, 19.905], [8.653, 1.931, 19.723], [5.841, 10.472, 18.391], [6.237, 8.714, 22.445], [3.444, 1.76, 19.993], [9.863, 6.961, 19.777], [8.564, 7.084, 18.111], [4.82, 10.462, 21.963], [4.78, 6.936, 19.891], [1.821, 5.0, 18.258], [8.824, 10.462, 23.546], [7.681, 5.21, 23.973], [2.03, 1.673, 18.345], [10.122, 1.71, 23.915], [4.871, 5.211, 23.921], [2.098, 6.959, 22.155], [6.234, 1.713, 22.446], [6.994, 1.726, 16.394], [5.937, 1.655, 20.318], [3.573, 6.958, 23.547], [3.57, 3.459, 23.546], [9.83, 10.491, 19.801], [10.067, 6.958, 21.955], [4.87, 8.709, 23.918], [0.576, 3.336, 18.229], [2.427, 5.209, 23.967], [2.042, 1.319, 16.276], [3.227, 10.481, 18.287], [8.826, 6.96, 23.547], [7.68, 8.716, 23.972], [0.861, 6.988, 18.392], [4.536, 3.532, 19.748], [3.161, 3.392, 18.138], [4.819, 6.96, 21.962], [10.122, 5.208, 23.912], [4.819, 3.46, 21.963], [2.099, 3.461, 22.15], [10.122, 8.705, 23.915], [3.464, 8.505, 19.761], [8.724, 8.735, 19.994], [3.492, 5.45, 19.465], [1.511, 5.288, 16.39], [4.501, 10.468, 19.892], [0.76, 5.16, 20.264], [7.348, 6.963, 22.162], [7.018, 1.63, 18.568], [7.243, 8.668, 18.513], [9.936, 9.342, 15.82], [5.99, 8.73, 20.306], [0.708, 1.666, 20.273], [0.698, 8.774, 20.294], [8.433, 0.018, 18.161], [7.872, 5.527, 12.461], [4.682, 9.991, 16.085], [1.036, 3.302, 14.928], [8.773, 5.078, 19.692], [4.463, 7.215, 11.714], [10.087, 1.859, 10.582], [8.167, 4.187, 16.572], [7.227, 5.258, 18.259], [5.047, 5.269, 10.242], [9.928, 6.803, 15.848], [0.654, 10.442, 18.287], [1.296, 10.001, 15.376], [6.42, 1.479, 12.255], [6.024, 3.407, 18.392], [9.293, 1.872, 15.518], [7.531, 3.297, 14.077]]}, "structure_after_r2SCAN": {"cell_angstrom": [10.5, 10.5, 29.0], "elements": "Si O Si Si Si O O O O Si O O Si O O O O O Si O O Si O O Si Si O Si O Si O O O O Si O O Si O Si O O O Si Si O Si Si Si O Si O O O Si O O O O O O O O Si O O O O O Si O O Hf O Hf O O O O O O Hf O O O Hf Hf O Hf O O Hf Hf Hf O O Hf O Hf O O Hf Hf Hf O Hf O O O Hf O O Hf Hf Hf O O O O O O Hf O O Hf O O O O O O O O O O Hf O O Hf Hf O O O O O Ba Ba Ba O O Ba O Lu O Ba O Lu Ba O O O", "tags": "00001001110001000001110011011001110110111000011011000011100110111100100022121212221221212222211121112112212222112212212112211122222111111211111111111111111111111", "positions_angstrom": [[8.664, 9.329, 6.021], [10.185, 8.838, 5.96], [7.684, 6.596, 5.874], [7.259, 2.282, 8.3], [7.656, 8.748, 13.254], [2.057, 10.131, 5.942], [5.978, 1.662, 7.506], [10.421, 5.649, 12.214], [6.352, 8.684, 12.214], [2.813, 2.37, 8.869], [9.453, 3.037, 5.027], [3.985, 9.291, 7.417], [4.941, 5.082, 6.047], [10.18, 9.541, 9.932], [10.035, 4.465, 7.276], [1.264, 8.725, 8.006], [8.048, 9.364, 7.541], [1.68, 3.224, 8.073], [7.469, 8.053, 8.34], [3.91, 9.691, 12.481], [3.567, 7.278, 9.197], [2.266, 9.634, 12.186], [6.226, 5.941, 5.531], [8.746, 0.332, 5.41], [5.267, 4.346, 8.922], [3.794, 6.304, 10.497], [8.416, 2.32, 7.184], [8.83, 9.204, 10.813], [4.194, 3.156, 9.086], [5.539, 1.998, 5.96], [4.389, 0.881, 5.69], [7.962, 8.142, 9.864], [0.614, 7.15, 10.08], [7.669, 1.735, 9.686], [3.386, 0.126, 6.731], [2.28, 1.869, 10.292], [0.343, 4.691, 9.719], [2.026, 5.938, 5.894], [8.929, 8.357, 12.21], [4.894, 8.74, 11.613], [6.767, 3.836, 8.707], [6.88, 1.986, 5.037], [7.811, 8.13, 5.273], [4.512, 8.522, 8.718], [0.859, 4.606, 8.19], [1.804, 0.684, 12.511], [2.477, 2.152, 11.943], [1.22, 8.806, 6.384], [0.809, 5.751, 10.916], [2.455, 5.551, 10.939], [9.922, 4.499, 5.647], [8.8, 5.603, 5.252], [1.813, 5.718, 7.495], [5.887, 7.891, 8.2], [7.953, 3.152, 15.022], [1.297, 3.146, 12.285], [7.516, 10.277, 13.762], [4.932, 5.23, 7.651], [3.539, 5.602, 5.429], [2.124, 9.251, 10.595], [3.966, 2.287, 12.403], [0.9, 5.006, 5.131], [4.895, 9.341, 10.084], [0.978, 8.626, 9.603], [8.356, 0.105, 11.294], [7.7, 7.45, 14.165], [4.967, 3.49, 5.736], [1.839, 7.519, 5.641], [1.47, 8.83, 13.273], [8.409, 1.913, 5.613], [7.998, 6.759, 7.488], [3.024, 1.074, 7.975], [6.258, 5.619, 21.91], [7.37, 3.87, 21.62], [1.919, 9.245, 17.958], [10.092, 10.867, 21.422], [5.952, 7.403, 17.714], [7.701, 2.12, 23.434], [2.305, 9.175, 15.991], [4.892, 2.117, 23.386], [10.09, 3.862, 21.418], [3.594, 10.867, 23.009], [6.937, 9.485, 16.097], [2.122, 10.866, 21.617], [7.372, 10.872, 21.621], [8.351, 10.806, 15.556], [1.007, 2.116, 21.899], [5.981, 5.604, 19.792], [1.008, 9.117, 21.902], [2.45, 9.118, 23.432], [2.449, 2.119, 23.425], [8.846, 3.867, 23.007], [1.008, 5.616, 21.9], [10.012, 3.884, 19.364], [8.709, 2.339, 19.167], [5.842, 10.919, 17.885], [6.259, 9.121, 21.908], [3.498, 2.16, 19.507], [9.897, 7.364, 19.207], [8.623, 7.509, 17.556], [4.842, 10.87, 21.426], [4.833, 7.322, 19.364], [1.908, 5.428, 17.783], [8.846, 10.869, 23.009], [7.703, 5.618, 23.436], [2.057, 2.099, 17.907], [10.144, 2.118, 23.379], [4.893, 5.618, 23.385], [2.121, 7.367, 21.618], [6.256, 2.12, 21.91], [6.976, 2.056, 15.866], [5.984, 2.095, 19.795], [3.595, 7.366, 23.01], [3.592, 3.867, 23.009], [9.851, 10.883, 19.274], [10.089, 7.366, 21.418], [4.892, 9.116, 23.382], [0.618, 3.786, 17.668], [2.449, 5.617, 23.431], [2.052, 1.781, 15.825], [3.221, 10.905, 17.8], [8.848, 7.367, 23.01], [7.702, 9.123, 23.436], [0.919, 7.397, 17.85], [4.614, 3.938, 19.227], [3.213, 3.788, 17.671], [4.841, 7.367, 21.426], [10.144, 5.615, 23.375], [4.841, 3.867, 21.427], [2.121, 3.869, 21.614], [10.144, 9.112, 23.378], [3.514, 8.881, 19.165], [8.762, 9.129, 19.481], [3.541, 5.85, 18.977], [1.809, 5.746, 15.91], [4.522, 10.857, 19.37], [0.78, 5.574, 19.735], [7.37, 7.37, 21.626], [7.04, 2.044, 18.067], [7.26, 9.019, 18.004], [9.94, 9.764, 15.263], [6.02, 9.124, 19.772], [0.752, 2.087, 19.729], [0.735, 9.189, 19.749], [8.435, 0.396, 17.659], [7.774, 5.715, 12.338], [4.658, 10.574, 15.594], [0.919, 3.771, 14.704], [8.812, 5.458, 19.062], [4.311, 7.236, 11.702], [10.026, 1.887, 10.646], [8.203, 4.491, 15.909], [7.31, 5.681, 17.574], [5.064, 5.294, 10.233], [10.46, 7.312, 15.024], [0.651, 10.858, 17.751], [1.268, 10.546, 14.849], [6.346, 1.536, 11.998], [6.089, 3.822, 17.835], [9.275, 2.144, 14.934], [7.457, 3.447, 13.506]]}, "run_times": ["melt and quench of 2 cells with the learned potential PET-MAD, 64 runs (161 atoms): 1,954 to 5,116 s each on 4 vCPUs (AMD EPYC, Intel Xeon).", "r²SCAN relaxation, 128 runs (161 atoms): 110 to 1,022 s each on 16 vCPUs (AMD EPYC, Intel Xeon).", "HSE06 single point, 4 runs (161 atoms): 421 to 685 s each on 16 vCPUs (AMD EPYC, Intel Xeon)."]}